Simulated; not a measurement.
{"formula": "Zn4TeSe3", "space_group": "P-43m", "property": "point defect", "of": {"defect": "F on Se's site"}, "method": {"name": "HSE06 supercell at one k-point, with the atoms relaxed from where r²SCAN+rVV10 left them after a search in PBEsol, and corrected for its size, with r²SCAN+rVV10's changes of energy in a larger supercell of 96 atoms", "program": "VASP 6.6.1, with our DFT code for the band gap and the permittivities, and pydefect 0.10.1 for the correction", "known_error": "Twenty donors' levels were 0.13 eV from measured ones on average, but the eight deeper than 0.1 eV were 0.3 off and the worst 1.2; those tests had no larger supercell and no relaxation in the hybrid."}, "notes": ["Charges from +1 to −1 were calculated, in a supercell of 48 atoms whose images lie 10.0 Å apart. There, at one mean-value k-point, away from Γ, VASP relaxed eight defect structures with PBEsol, and then, with r²SCAN+rVV10, the best at each charge that the defect held. A relaxation stops, often at its first step in the second functional, once it is predicted to gain under 4 meV more in the first or 8 meV in the second, and that gain is counted. One that runs out of steps may have up to 50 meV left. The size correction (after Kumagai and Oba) uses a static permittivity of 9.7.", "Only the nearest neighbours are listed, so longer bonds may be left out.", "The remaining notes are on the crystal's structure and ground state.", "The gap in r²SCAN+rVV10 is typically 20 to 30% too narrow, by our tests.", "With spin–orbit coupling a gap in r²SCAN+rVV10 is usually too narrow, so it needn't be nearer the real one than the gap without."], "values": {"host_band_gap_eV": 2.13, "stable_charges": [1, -1], "transition_levels": [{"charges": "+1/-1", "above_valence_band_eV": 1.64, "below_conduction_band_eV": 0.49}]}, "structure": {"cell": {"a": 5.754}, "sites": [["Zn", "4e", 0.2591, 0.2591, 0.2591], ["Te", "1a", 0, 0, 0], ["Se", "3c", 0, 0.5, 0.5]], "relaxed_in": "r²SCAN+rVV10", "starting_structure": "an ordered model of a disordered alloy, made by putting other elements into a structure from the Materials Project or the Crystallography Open Database and relaxing it with the learned potential PET-OMat"}, "ground_state": {"method": "r²SCAN+rVV10", "program": "our DFT code", "energy_above_hull_meV_per_atom": 20, "magnetic_order": "none"}, "notes_on_the_results": {"notes": ["VASP then relaxed the perfect cell and three of the defect's structures in HSE06, on the same lattice but without dispersion forces. The perfect cell's atoms hardly moved. The valence-band top is the perfect cell's highest level, moved by r²SCAN's step from its k-point to the true top, and the gap of 2.1 eV is HSE06's by our DFT code. These values leave out spin–orbit coupling, which narrows the ground state's gap by 0.17 eV.", "With r²SCAN+rVV10, VASP also relaxed the states that are stable or nearly so in a larger supercell, of 96 atoms whose images lie 14.1 Å apart, and corrected them likewise. That changed their energies by +0.02 eV at +1, +0.02 eV at 0 and +0.01 eV at −1. HSE06 wasn't run in that cell, and its energies at those charges are given the same changes.", "As the Fermi level rises through the gap, the defect's charge goes from +1 to −1. (+1/−1) lies 1.64 eV above the valence-band top and 0.49 eV below the conduction-band bottom. It takes more than one electron at once (negative U), and there the charge 0 lies 0.43 eV higher.", "Counting from the valence-band top, the study from r²SCAN+rVV10's energies, in the same gap, has (+1/−1) at 1.46 eV.", "At a charge of +1, it has 2 Zn at 1.98 Å, where Se had 4 Zn at 2.46 Å (of which 2 Zn are now 3.65 Å away), and lies 0.9 Å off the site. At a charge of −1, it has 2 Zn at 1.97 Å, where Se had 4 Zn at 2.46 Å (of which 2 Zn are now 3.08 Å away), and lies 1.3 Å off the site, and 2 Zn atoms have moved 0.7 to 0.8 Å towards the defect's site.", "The defect's own relaxation in HSE06 gained 0.01 eV at +1, 0.01 eV at 0 and 0.01 eV at −1.", "The following capture's numbers are only for information, and aren't settled, since one of its two states isn't counted as stable. At a charge of −1 the defect can capture a hole from the valence-band top, which frees 1.20 eV. The atoms then move, by 4.9 amu^½ Å in mass-weighted distance, and give 0.65 eV to phonons, so the emission peaks at 0.56 eV. Of that relaxation, 0.07 eV is the correction for the cell's size, mostly for the ions' polarisation beyond it. The motion and its forces are only those within the cell. By the forces that set off that motion, the phonons' mean energy is 22 meV, and so the Huang–Rhys factor is 30. That makes the band 0.28 eV wide at half its height in the cold, and 0.44 eV at 300 K. The two states' parabolas cross 0.12 eV up, which is the classical barrier to capture without light. Any error in HSE06's gap passes into these energies. This capture is at the level (0/−1), 1.20 eV above the valence-band top and 0.92 eV below the conduction-band bottom. That isn't among the levels above, since the state at a charge of 0 misses being stable by 0.43 eV where it comes nearest. In that state, with one unpaired electron and 51% of the atoms' spin on two Zn, it has 2 Zn at 1.99 Å, where Se had 4 Zn at 2.46 Å (of which 2 Zn are now 3.08 to 3.11 Å away), and lies 1.0 Å off the site."]}, "run_times": {"this_property": ["Our DFT code, r²SCAN single point, 2 runs (8 atoms): 8 s (54 k-points) and 8 s (256 k-points) on 4 vCPUs (AMD EPYC).", "Our DFT code, r²SCAN single point with band energies, 3 runs (8 atoms): from 7 s (54 k-points, bands at 3 k-points) to 10 s (54 k-points, bands at 36 k-points) on 4 vCPUs (AMD EPYC), summing to 25 s.", "Our DFT code, HSE06 single point (8 atoms, 54 k-points): 17 s on 16 vCPUs (AMD EPYC).", "Our DFT code, r²SCAN DFPT Γ-point phonons, permittivity and Born charges with their ground state (8 atoms, 5×5×5 k-mesh, 7×7×7 k-mesh for the density and further k-points of its own for the field's response): 40 s on 16 vCPUs (AMD EPYC).", "pydefect, finite-size charge corrections, 12 runs: 2 s each on 4 vCPUs, summing to 24 s.", "Its runs, timed or not, include those on the perfect crystal, and the semilocal search for the defect's structures."]}}